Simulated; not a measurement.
{"formula": "La8Co3", "space_group": "R-3", "property": "magnetic moments under pressure", "method": {"name": "r²SCAN, from cells of slightly less and more volume with the shape and atoms relaxed, at 0 K", "program": "dft", "known_error": "In our tests of r²SCAN on three strongly magnetic metals, the net moment's fall with pressure was within 12% of the measured one in two of them, but three times too small in YFe₂, and in 29 crystals whose d ln m/d ln V was 1 or more, another meta-GGA found no magnetic order in half, and typically differed by a factor of two in the rest."}, "notes": ["The remaining notes are on the crystal's structure and ground state.", "r²SCAN puts the magnetic metals Cr, Fe and Co too low in energy beside many of their compounds, so one that has been made can seem unstable, most of all where that element is among its competing phases."], "caution": "Some of these results are doubtful; see the notes after them.", "values": {"log_moment_slope_with_log_volume": null, "hydrostatic_bulk_modulus_GPa": 23.3}, "structure": {"cell": {"a": 9.972, "c": 11.733}, "sites": [["La", "6c", 0, 0, 0.1767], ["La", "18f", 0.0374, 0.433, 0.2744], ["Co", "9d", 0.5, 0, 0.5]], "relaxed_in": "r²SCAN", "starting_structure": "a calculated one from the Alexandria database"}, "ground_state": {"method": "r²SCAN", "program": "dft", "energy_above_hull_meV_per_atom": 94, "magnetic_order": "ferromagnetic", "kind_of_order_is_decided_in_this_method": false}, "notes_on_the_results": {"notes": ["With 2% less and more volume (steps of 0.02 in ln V), and the shape and atoms relaxed, in the same magnetic order, the pressure changes by +0.47 and −0.46 GPa, which is a bulk modulus of 23.3 GPa. Each 1% of volume changes a by 0.53% and c by −0.06%.", "The integral of the spin density's size, which is 0.15 μB per atom, changes by −46.30% when squeezed and by +22.82% when stretched. Those make no single slope, as where the spin state changes. The squeezed side alone gives a d ln m/d ln V of 23.15 and the stretched side 11.41, and neither counts as a result.", "Its elastic constants give a hydrostatic bulk modulus of 24.7 GPa instead, so the modulus and any slopes are rough.", "The remaining notes are on the crystal's structure and ground state.", "The magnetic order is undecided, since the lowest states are too close to rank with confidence. DFT often gives a metal weak moments that the real one lacks, so this one's may not be real."]}, "run_times": {"this_property": ["r²SCAN relaxation in a fixed cell, 7 runs (11 atoms, 250 k-points, spin-polarised): from 45 s (1 step) to 2.2 min (5 steps) on 16 vCPUs (AMD EPYC), summing to 11 min."]}}